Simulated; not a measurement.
{"formula": "Sr2LaWO6", "space_group": "C2/m", "property": "lattice thermal conductivity", "of": {"temperature_K": 300}, "method": {"name": "harmonic phonons by finite displacements in r²SCAN+U", "program": "Our DFT code for the forces and phonopy 4.13 for the interpolation, with our own scripts for the force constants and sums", "known_error": "In our tests of r²SCAN, 11 of 136 crystals with a measured structure had an imaginary mode, and in 7 crystals whose lowest mode was at 20i to 73i cm⁻¹, VASP's lay within 9 cm⁻¹ of it."}, "notes": ["Its magnetic state has less symmetry than its space group, as has any distortion that comes with it, which can split modes, and where it makes two kinds of one named point, the softer is listed.", "Wavevectors q are in the reciprocal axes of the conventional cell.", "The values leave out spin–orbit coupling.", "The remaining notes are on the crystal's structure and ground state.", "The gap in r²SCAN+U may be too narrow, but a U on Mo or W can also open a gap in a crystal that is really a metal.", "The magnetic orders were compared without spin–orbit coupling, which is strong on W, and can change which is lowest.", "r²SCAN+U can choose the wrong magnetic order, or give one to a crystal that really has none.", "A U can give moments to a compound with one d electron that really has none, as it does the metal SrVO₃, and VO₂, whose ions really pair."], "caution": "Some of these results are doubtful; see the notes after them.", "values": {"conductivity_W_per_m_K": null}, "structure": {"cell": {"a": 10.15, "b": 6.001, "c": 6.016, "beta": 124.55}, "sites": [["Sr", "4i", 0.2452, 0, 0.7204], ["La", "2a", 0, 0, 0], ["W", "2d", 0, 0.5, 0.5], ["O", "4i", 0.2845, 0, 0.1788], ["O", "8j", 0.0619, 0.2648, 0.3347]], "relaxed_in": "r²SCAN+U (U = 3 eV on W)", "starting_structure": "a calculated one from the Alexandria database"}, "ground_state": {"method": "r²SCAN+U", "program": "our DFT code", "energy_above_hull_meV_per_atom": 79, "magnetic_order": "antiferromagnetic"}, "notes_on_the_results": {"notes": ["No conductivity was calculated, since the Boltzmann equation needs every phonon to be real.", "There are imaginary modes at 4 of the 8 wavevectors that were calculated. The lowest calculated mode is 69i cm⁻¹ at the zone-boundary point q = (1, 0, 0). It has 57% of its kinetic energy on Sr and 43% on O, and moves the atoms mostly along b. O moves furthest. So the crystal would distort at 0 K, unless zero-point motion prevents it. Heat can make such a structure stable, which harmonic phonons can't show.", "The remaining notes are on the crystal's structure and ground state.", "The lowest calculated mixture of competing phases rests on the fitted energy of W, with which that metal's compounds are usually off by 0.1 eV for each of its atoms, and seldom by over 0.3. Alloys and other metal-rich compounds of W are left out in r²SCAN+U, and one of them might lower the mixture."]}, "run_times": {"this_property": ["Our DFT code, r²SCAN+U single point, 151 runs (spin-polarised): from 20 s (20 atoms, 96 k-points) to 93 s (40 atoms, 48 k-points) on 16 vCPUs (AMD EPYC), summing to 2.2 h.", "Our DFT code, PBEsol+U single point, 4 runs (20 atoms, spin-polarised): from 12 s (24 k-points, light settings) to 19 s (36 k-points) on 4 vCPUs (AMD EPYC), summing to 61 s.", "Our DFT code, PBEsol+U single point (20 atoms, 140 k-points, spin-polarised): 12 s on 16 vCPUs (AMD EPYC).", "Our DFT code, PBEsol+U search for the lowest filling of the orbitals, 2 runs (20 atoms, 8 k-points, spin-polarised, light settings): 13 to 70 s each on 4 vCPUs (AMD EPYC).", "Our DFT code, PBEsol+U relaxation (20 atoms, 36 k-points, spin-polarised, 8 steps): 24 s on 16 vCPUs (AMD EPYC).", "Our DFT code, PBEsol+U single point with band energies, 2 runs (20 atoms, 140 k-points, spin-polarised): 25 s (bands at 51 k-points) and 33 s (bands at 131 k-points) on 16 vCPUs (AMD EPYC).", "Our DFT code, PBEsol+U DFPT permittivity and Born charges with their ground state (20 atoms, 60 k-points, further k-points of its own for the field's response, spin-polarised): 92 s on 16 vCPUs (AMD EPYC).", "phonopy, phonon spectrum and thermal properties from given force constants (10 atoms): 5 s on 4 vCPUs (AMD EPYC).", "phonopy, phonon density of states from given force constants (10 atoms): 3 s on 4 vCPUs (AMD EPYC).", "Together these used 37 vCPU-hours."]}}